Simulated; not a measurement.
{"formula": "SbAs", "space_group": "R-3m", "property": "relaxed structure and formation energy", "method": {"name": "r²SCAN+rVV10", "program": "dft", "known_error": "On layered crystals in our tests, it missed measured formation enthalpies by 0.08 eV per atom and volumes by 1.9% on average. Its competing phases and elements may have used any of our builds. Put on one zero, their energies agreed within 0.13 meV per atom in nine of ten, but about one magnetic run in fifty ended in another state."}, "notes": ["The values with spin–orbit coupling rest on a further run, with no atom moved. All the others leave it out.", "The hull is built from a list of measured and predicted phases of these elements, in the same method. Most of those were relaxed by a learned potential and then loosely by DFT, which in a few left the potential's cell as it was.", "The states at the Fermi level are averaged over about 0.1 eV.", "The formation energy is relative to rhombohedral Sb and grey As."], "structure": {"cell": {"a": 4.053, "c": 22.042}, "sites": [["Sb", "6c", 0, 0, 0.111], ["As", "6c", 0, 0, 0.3819]], "relaxed_in": "r²SCAN+rVV10", "before_relaxation": {"source": "a calculated one from the Alexandria database", "space_group": "R-3m", "cell": {"a": 4.105, "c": 22.254}, "sites": [["Sb", "6c", 0, 0, 0.1101], ["As", "6c", 0, 0, 0.381]]}}, "values": {"formation_energy_eV_per_atom": 0.002, "energy_above_hull_meV_per_atom": 13, "cohesive_energy_eV_per_atom": 2.93, "band_gap_eV": 0.0, "states_at_fermi_level_per_eV_per_atom": 0.07, "unenhanced_sommerfeld_coefficient_mJ_per_K2_per_mol_of_atoms": 0.16, "density_g_per_cm3": 6.25, "volume_Å3_per_atom": 26.13, "magnetic_order": "none", "formation_energy_with_spin_orbit_eV_per_atom": 0.003, "band_gap_with_spin_orbit_eV": 0.0, "states_at_fermi_level_with_spin_orbit_per_eV_per_atom": 0.07, "dimensions_of_bonding": 2, "is_polar": false, "nearest_neighbours_Å": {"Sb–As": 2.71}, "neighbours": {"Sb": "3 As at 2.71 Å [SbAs₃ trigonal pyramid]", "As": "3 Sb at 2.71 Å"}, "shortest_distances_of_other_pairs_Å": {"Sb–Sb": 3.39}, "lowest_mixture_of_other_formulas": [{"formula": "As", "share_of_atoms": 0.5}, {"formula": "Sb", "share_of_atoms": 0.5}], "energy_above_that_mixture_meV_per_atom": 2}, "measured": ["Measured on SbAs (R3m): band gap 0 eV (metallic, no gap).", "Measured on AsSb (allemontite, R-3m): density 6.277 g/cm³ (X-ray cell).", "Measured on AsSb (allemontite, R-3m): density 6 g/cm³.", "Measured on SbAs (hexagonal, R-3m): density 6 g/cm³ (298 K)."], "notes_on_the_results": {"notes": ["DFT reaches this structure both by itself and after a learned potential has taken the relaxation's first steps. No distortion of lower symmetry was looked for, except any that an order of spins or orbitals brings, so the crystal may be unstable against one.", "Through its 3 As, Sb shares corners with 6 Sb (Sb–As–Sb 97°).", "The strongest bonds, judged by their lengths, form layers, and the shortest contact between those is As–As at 3.17 Å.", "The crystal lies 13 meV per atom above another structure of this formula, one from the Materials Project in space group R3m. That structure has a formation energy of −0.011 eV per atom and 25.8 Å³ per atom, and is listed with 2 atoms in its primitive cell. On its own mesh of k-points, that structure's gap is zero in r²SCAN+rVV10.", "No moments survive from a start with parallel spins.", "It has no gap, as the valence and conduction bands overlap, by at least 0.44 eV.", "With spin–orbit coupling it has no gap, as the valence and conduction bands overlap by at least 0.37 eV. Without it there is none, as they overlap by at least 0.44 eV. The two overlaps come from different k-points, so a change in them needn't all be the coupling's."]}, "run_times": {"relaxation_and_ground_state": ["The learned potential PET-MAD, first guess at the structure, which DFT may not use (4 atoms): 15 s on 4 vCPUs (Intel Xeon).", "r²SCAN+rVV10 single point, 4 runs (4 atoms): from 4 s (392 k-points, light settings) to 9 s (100 k-points, spin-polarised) on 4 vCPUs (AMD EPYC), summing to 28 s.", "r²SCAN+rVV10 relaxation, 5 runs (4 atoms): from 5 s (196 k-points, 5 steps) to 17 s (432 k-points, 9 steps) on 4 vCPUs (AMD EPYC), summing to 46 s.", "r²SCAN+rVV10 relaxation (4 atoms, 2,048 k-points, 5 steps): 13 s on 16 vCPUs (AMD EPYC).", "r²SCAN+rVV10 single point with band energies, 3 runs (4 atoms, 500 k-points): from 8 s (bands at 67 k-points) to 15 s (bands at 213 k-points) on 4 vCPUs (AMD EPYC), summing to 32 s.", "r²SCAN+rVV10 single point with band energies (4 atoms, 500 k-points, bands at 740 k-points): 7 s on 16 vCPUs (AMD EPYC).", "r²SCAN+rVV10 single point with density of states (4 atoms, 1,372 k-points): 16 s on 4 vCPUs (AMD EPYC).", "r²SCAN+rVV10+SOC single point with density of states (4 atoms, 1,372 k-points): 15 s on 16 vCPUs (AMD EPYC).", "r²SCAN+rVV10+SOC single point with band energies (4 atoms, 1,372 k-points, bands at 10 k-points): 12 s on 16 vCPUs (AMD EPYC).", "Together these used 22 vCPU-minutes."]}}